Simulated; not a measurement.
{"formula": "SrNi2P3", "space_group": "P2_1/c", "property": "band gap", "method": {"name": "HSE06, without phonons or spin–orbit coupling, but for the values that name the coupling", "program": "dft", "known_error": "In our tests on eight compounds of Cr, Fe, Co or Ni without moments, HSE06's gap was always wider than the measured one, by 0.5 to 2.3 eV, about as much as it lay above plain r²SCAN's."}, "notes": ["HSE06's band edges were sought on its k-mesh, at points where the ground state's bands lie at or near their edges, and where its own levels pointed to a narrower gap. So a place that symmetry doesn't fix is usually taken from those bands, and is only rough.", "The change that spin–orbit coupling makes to the gap is from HSE06 made self-consistent with it.", "Coordinates of k are in the reciprocal axes of the conventional cell."], "values": {"band_gap_eV": 0.39, "gap_type": "indirect", "valence_top_at": "zone-boundary point k = (0, 0.5, 0.5)", "conduction_bottom_at": "near k = (0.5, 0.34, 0)", "least_direct_gap_eV": 0.49, "least_direct_gap_at": "near k = (0, 0.4, 0)", "band_gap_with_spin_orbit_eV": 0.39, "least_direct_gap_with_spin_orbit_eV": 0.5}, "structure": {"cell": {"a": 8.059, "b": 5.467, "c": 10.714, "beta": 107.16}, "sites": [["Sr", "4e", 0.2438, 0.055, 0.3508], ["Ni", "2a", 0, 0, 0], ["Ni", "2b", 0.5, 0, 0], ["Ni", "4e", 0.3366, 0.5272, 0.1645], ["P", "4e", 0.0787, 0.1262, 0.5746], ["P", "4e", 0.2726, 0.6146, 0.5733], ["P", "4e", 0.4592, 0.1745, 0.1724]], "relaxed_in": "r²SCAN", "starting_structure": "a guess, made by putting other elements into a known structure and scaling its cell"}, "ground_state": {"method": "r²SCAN", "program": "dft", "energy_above_hull_meV_per_atom": 42, "band_gap_eV": 0.08, "magnetic_order": "none"}, "run_times": {"this_property": ["HSE06 single point with band energies, 3 runs (24 atoms, 36 k-points): from 72 s to 88 s (both of those: bands at 9 k-points) on 32 vCPUs (Intel Xeon), summing to 3.9 min.", "HSE06 single point with band energies, 6 runs (24 atoms): from 24 s (12 k-points, bands at 7 k-points) to 2.0 min (24 k-points, bands at 9 k-points) on 16 vCPUs, summing to 7.1 min.", "r²SCAN+SOC single point with band energies (24 atoms, 36 k-points, with a search for the band edges over many further k-points): 33 s on 16 vCPUs (Intel Xeon).", "HSE06+SOC single point with band energies, 3 runs (24 atoms, 24 k-points): from 8.7 min (bands at 2 k-points) to 13 min (bands at 7 k-points) on 16 vCPUs (Intel Xeon), summing to 35 min.", "Together these used 13 vCPU-hours."]}}